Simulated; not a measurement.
{"subject": "Segregation of B in place of Si to the coincidence interface of Si-terminated NiSi2(111) with Ti-terminated TiN(111)", "series": ["Guests in place of Si at the coincidence interface of Si-terminated NiSi2(111) with Ti-terminated TiN(111), in which the guest changes", "B in place of Si at the interfaces of NiSi2 (fluorite), in which the other material or the faces that meet changes"], "method": "Plane-wave PAW r²SCAN, at a cutoff of 510 eV, with no spin–orbit coupling, zero-point energy or entropy. The periodic cell has 189 sites and one guest for every 0.88 nm² of the interface, 10.1 Å from its images. Its size is fixed, and its second interface, whose atoms are held, is 16.0 Å away across the NiSi2. The learned potential PET-MAD proposed forms at the interface from 47 starts. r²SCAN relaxed 5 of those forms, mostly the likeliest to be lowest. The perfect crystal, in a cell of 96 sites, was searched likewise. Throughout, the perfect crystal included, the guest replaces one Si atom. It may prefer another sort of site, which isn't compared here. A guest beside a vacancy wasn't tried, and a large one may lie lower there. Nor was it tried on the sites of the TiN or inside that, where it may lie lower. Relaxations ran to 0.015 eV/Å, looser than the program's default, on 4 k-points with a Gaussian smearing of 0.25 eV. Each energy is a single point on 27 k-points, at a smearing of 0.15 eV, with a search for lower electronic states, extrapolated to no smearing. In those the program solves a few k-points and interpolates to the rest, which isn't its default, and the search's trials take a coarser mesh. The other cells' meshes are about as dense. The other methods are such single points on r²SCAN's lowest structures, scaled to their own volume of NiSi2: PBEsol (480 eV, lengths × 1.0007) and RPBE (480 eV, lengths × 1.0174). Neighbours are an element's atoms up to 1.25 times as far as its nearest. A segregation energy is a form's energy less that of the guest's lowest form in the perfect crystal, so a negative one means that the interface binds it. Whether the guest would dissolve or precipitate isn't tested.", "known_errors": "In our tests on 6 cases at interfaces, twice the area moved the lowest segregation energy by 0.04 eV on average (8% of the mean size, and at most 0.11 eV), and the change in the work of separation by 0.07 eV on average (8% of the mean size, and at most 0.18 eV). Harder searches on other potentials found a form over 0.05 eV lower, in the bulk or at the interface, in none of 20 random cases, and on the faces in 4 of 20. None of those tests had a compound wire or SiO2. ", "lab_check": "Too few measurements could be compared to pass or fail our segregation energies at interfaces. Against the only one, a loosely measured enthalpy at Al's interface with Al₂O₃, r²SCAN bound the guest too weakly, by 57% of the measured size.", "clean_interface": {"method": "r²SCAN", "surface_cells_of_wire_and_partner": [7, 12], "angle_between_their_shortest_lattice_vectors_deg": 10.9, "wire_strain_percent": 0, "partner_principal_strains_percent": [-2.8, -2.8], "wire_thickness_A": 16.0, "partner_thickness_A": 9.5, "wire_atoms_in_a_full_layer": 21, "wire_atoms_added_at_the_interface": 0, "wires_outer_layers": [{"atoms": 21, "spacing_from_the_partners_first_layer_A": 2.79}], "pairs_across_the_interface": {"Ni-N": {"shortest_A": 3.99}, "Ni-Ti": {"shortest_A": 2.99, "within_3.41_A": {"pairs_per_nm2": 13.7, "mean_A": 3.09}}, "Si-N": {"shortest_A": 3.36}, "Si-Ti": {"shortest_A": 2.43, "within_3.25_A": {"pairs_per_nm2": 27.3, "mean_A": 2.75}}}, "a_layer_of_the_wire": "It has 3 planes, over which its values are means. The outermost plane is 2.09 Å from the partner's first layer.", "work_of_separation_J_m2": 3.46, "work_of_adhesion_against_a_perfect_face_J_m2": 3.46, "work_of_parting_one_layer_within_the_wire_J_m2": 2.17, "found_by": "learned potentials' searches over translations and the number of the wire's formula units, with the lowest forms relaxed in r²SCAN. The orientation and termination were chosen, and the interface was kept sharp."}, "in_the_perfect_crystal": [{"form": "in place of Si", "r²SCAN": {"site_without_the_guest": {"neighbours": "4 Ni at a mean 2.33 Å and 6 Si at a mean 2.69 Å", "Voronoi_volume_A3": 14.0}, "guest_to_neighbours_A": {"Ni": [2.27, 2.27, 2.27, 2.27], "Si": [2.63, 2.63, 2.64, 2.64, 2.64, 2.64]}, "guest_Voronoi_volume_A3": 13.1, "largest_move_of_the_host_A": 0.06, "guest_Bader_charge_e": -0.14, "guest_Hirshfeld_moment_muB": 0.0}, "PBEsol": {"guest_Hirshfeld_moment_muB": 0.0}, "RPBE": {"guest_Hirshfeld_moment_muB": 0.0}}], "at_the_interface": [{"form": "in place of Si, 0.6 Å from the plane", "such_places_per_nm2": 3.41, "r²SCAN": {"site_without_the_guest": {"neighbours": "3 Ni at a mean 2.36 Å, 2 Ti at a mean 2.62 Å and 3 Si at a mean 2.56 Å", "Voronoi_volume_A3": 14.3}, "guest_off_that_site_A": 0.95, "guest_to_neighbours_A": {"Ni": [2.1, 2.13], "Si": [2.12], "Ti": [2.28, 2.34, 2.4]}, "guest_Voronoi_volume_A3": 11.9, "largest_move_of_the_host_A": 0.38, "guest_Bader_charge_e": -1.09, "guest_Hirshfeld_moment_muB": 0.0, "segregation_energy_eV": -0.86}, "PBEsol": {"guest_Hirshfeld_moment_muB": 0.0}, "RPBE": {"guest_Hirshfeld_moment_muB": 0.0}}, {"form": "in place of Si, 1.0 Å from the plane", "such_places_per_nm2": 1.14, "r²SCAN": {"site_without_the_guest": {"neighbours": "3 Ni at a mean 2.35 Å, 3 Si at a mean 2.48 Å and 3 Ti at a mean 2.69 Å", "Voronoi_volume_A3": 13.8}, "guest_to_neighbours_A": {"Ni": [2.31, 2.31, 2.32], "Si": [2.42, 2.42, 2.43], "Ti": [2.47, 2.47, 2.47]}, "guest_Voronoi_volume_A3": 12.2, "largest_move_of_the_host_A": 0.12, "guest_Bader_charge_e": -0.82, "guest_Hirshfeld_moment_muB": 0.0, "segregation_energy_eV": -0.35}}, {"form": "in place of Si, 2.7 Å from the plane (the tightest site)", "such_places_per_nm2": 3.41, "r²SCAN": {"site_without_the_guest": {"neighbours": "4 Ni at a mean 2.33 Å and 6 Si at a mean 2.66 Å", "Voronoi_volume_A3": 13.6}, "guest_off_that_site_A": 0.32, "guest_to_neighbours_A": {"Si": [2.19, 2.27, 2.47], "Ni": [2.21, 2.27, 2.3, 2.34]}, "guest_Voronoi_volume_A3": 12.3, "largest_move_of_the_host_A": 0.29, "guest_Bader_charge_e": -0.35, "guest_Hirshfeld_moment_muB": 0.0, "segregation_energy_eV": -0.01}}, {"form": "in place of Si, 2.6 Å from the plane", "such_places_per_nm2": 3.41, "r²SCAN": {"site_without_the_guest": {"neighbours": "4 Ni at a mean 2.33 Å and 6 Si at a mean 2.69 Å", "Voronoi_volume_A3": 13.8}, "guest_to_neighbours_A": {"Ni": [2.22, 2.24, 2.27, 2.32], "Si": [2.52, 2.55, 2.56, 2.64, 2.74, 2.8]}, "guest_Voronoi_volume_A3": 12.8, "largest_move_of_the_host_A": 0.12, "guest_Bader_charge_e": -0.16, "guest_Hirshfeld_moment_muB": 0.0, "segregation_energy_eV": 0.22}}, {"form": "in place of Si, 1.1 Å from the plane (the roomiest site)", "such_places_per_nm2": 1.14, "r²SCAN": {"site_without_the_guest": {"neighbours": "3 Ni at a mean 2.34 Å, 3 Ti at a mean 2.68 Å and 3 Si at a mean 2.74 Å", "Voronoi_volume_A3": 14.9}, "guest_to_neighbours_A": {"Ni": [2.26, 2.26, 2.26], "Ti": [2.51, 2.51, 2.51], "Si": [2.8, 2.8, 2.8, 3.49, 3.49, 3.49]}, "guest_Voronoi_volume_A3": 13.6, "largest_move_of_the_host_A": 0.14, "guest_Bader_charge_e": -0.8, "guest_Hirshfeld_moment_muB": 0.0, "segregation_energy_eV": 0.32}}], "lowest_form": {"segregation_energy_eV": {"r²SCAN": -0.86, "PBEsol": -0.8, "RPBE": -0.91}, "agreement": "The methods agree on the sign. In r²SCAN, PBEsol and RPBE the interface binds the guest. They span 0.11 eV, or 12% of the largest."}, "cohesion": {"method": "The cell is parted between its two materials by 13 Å of vacuum, with a dipole correction, and relaxed. The change in the work of separation is the guest's energy on the faces less that in its lowest form at the interface (Rice and Wang's measure), so a positive one strengthens it and a negative one embrittles it. This is ideal brittle parting, with no plasticity, and it matters only as far as the guest gathers there. r²SCAN relaxed 4 of the potential's forms on the faces. The two materials stay joined at the cell's second interface.", "lab_check": "This sort missed its lab check, of the sign of a guest's effect on adhesion. With the guest in the lowest form that counted on either face, r²SCAN (in some cases r²SCAN+rVV10) had the right sign in 12 of 13 cases where it lowers a measured adhesion, and in 6 of 11 where it raises one (3 of 11 before we found values on oxides' faces unsound, and stopped counting them). With the guest kept on the wire's face those were 9 of 13 and 9 of 11. Most of the measurements are loose, and a bare face can be far more reactive than a real one.", "doubts": ["Some of these results are doubtful; see the notes after them."], "with_the_guest_on_the_face_of_the_wire": {"form": "in place of Si, 0.6 Å beneath the outermost plane of the face of NiSi2, though open to the vacuum", "r²SCAN": {"site_without_the_guest": {"neighbours": "3 Ni at a mean 2.31 Å and 3 Si at a mean 2.61 Å"}, "guest_off_that_site_A": 0.56, "guest_to_neighbours_A": {"Ni": [2.12, 2.13, 2.13], "Si": [2.34, 2.34, 2.34]}, "largest_move_of_the_host_A": 0.1, "guest_Bader_charge_e": -0.3, "guest_Hirshfeld_moment_muB": 0.0, "change_in_work_function_eV": 0.13, "segregation_energy_eV": -0.26}, "PBEsol": {"guest_Hirshfeld_moment_muB": 0.0}, "RPBE": {"guest_Hirshfeld_moment_muB": 0.0}, "change_in_work_of_separation_eV_per_guest": {"r²SCAN": 0.61, "PBEsol": 0.54, "RPBE": 0.59}, "at_this_coverage": {"r²SCAN": {"J_m2": 0.11, "percent_of_the_clean_work": 3.2}}, "agreement": "The methods agree on the sign. In r²SCAN, PBEsol and RPBE it raises the work of separation of the interface. They span 0.07 eV, or 11% of the largest."}, "with_the_guest_on_the_face_of_the_other_material": {"form": "1.4 Å beyond the outermost plane of the face of TiN, with one Si site left empty on the other face", "r²SCAN": {"site_without_the_guest": {"neighbours": "3 Ni at a mean 2.31 Å and 3 Si at a mean 2.61 Å"}, "guest_to_neighbours_A": {"Ti": [2.13, 2.14, 2.14]}, "largest_move_of_the_host_A": 0.09, "guest_Bader_charge_e": -1.35, "guest_Hirshfeld_moment_muB": 0.14, "change_in_work_function_eV": 0.16, "segregation_energy_eV": -0.01}, "PBEsol": {"guest_Hirshfeld_moment_muB": 0.04}, "RPBE": {"guest_Hirshfeld_moment_muB": 0.07}, "change_in_work_of_separation_eV_per_guest": {"r²SCAN": 0.85, "PBEsol": 0.88, "RPBE": 0.63}, "at_this_coverage": {"r²SCAN": {"J_m2": 0.15, "percent_of_the_clean_work": 4.5}}, "agreement": "The methods agree on the sign. In r²SCAN, PBEsol and RPBE it raises the work of this parting, which isn't the easiest. They span 0.25 eV, or 28% of the largest."}, "notes_on_the_results": {"doubts": ["In r²SCAN, PBEsol and RPBE, on the faces, the cell without the guest is magnetic, and the guest can change its moments.", "The clean NiSi2 parts more easily within itself, so this isn't where the joint would break, and its own atoms may also gain by staying on the other face."]}}, "structure": {"about": "The lowest form at the interface, relaxed in r²SCAN, in Å, from the guest outwards. The interface is normal to z.", "cell": [[9.52, 3.298, 0.0], [-7.616, 6.596, 0.0], [0.0, 0.0, 25.485]], "atoms": "B 0.00 0.00 0.00; Ni -1.05 -1.46 -1.10; Si 0.81 -0.35 -1.93; Ni 0.92 1.75 -0.79; Ti -0.33 -1.56 1.63; Ti -1.25 1.16 1.60; Ti 1.55 0.61 1.73; Si 0.90 -2.64 -0.46; Si 2.81 0.49 -0.42; Si -1.10 2.80 -0.44; N 1.26 -1.05 2.83; N -1.61 -0.49 2.80; N 0.29 1.68 2.88; Ni 2.68 -1.54 -1.44; Si -2.97 -0.39 -1.86; Ti 2.57 -2.08 1.58; Ni -3.07 1.75 -1.09; Ti -3.20 -1.04 1.58; Ti 0.61 3.32 1.77; Si 0.78 1.83 -3.28; Si -1.06 -1.48 -3.43; Si -2.96 -2.61 -0.45; Ti -0.01 0.05 4.06; Si -1.12 -3.66 -1.94; N -0.62 -3.26 2.78; Si 2.71 2.85 -1.87; Ni 0.83 -0.39 -4.27; Si 0.97 4.25 -0.44; N 3.19 1.15 2.85; N -2.53 2.27 2.84; Ti 0.65 -4.37 1.57; Ti -2.22 -3.80 1.68; Ti -4.09 1.74 1.67; Ti 4.48 0.10 1.61; Si -2.86 1.79 -3.39; Si 2.76 -1.55 -3.65; Ti 0.95 -2.69 4.02; Ti -1.90 -2.13 4.04; Ti 2.86 -0.49 4.06; Ti -2.87 0.61 4.04; Ti -0.96 2.80 4.07; Ti 1.92 2.26 4.07; Ni 4.62 1.76 -1.05; Si 4.65 -0.44 -1.95; Si -5.00 0.73 -0.45; Si 4.33 -2.64 -0.44; N 2.22 -3.76 2.76; Si -1.07 0.68 -5.05; Ni -2.97 -0.45 -4.26; N -3.47 -2.66 2.84; N 4.13 -1.55 2.83; N -4.46 0.06 2.81; Ni -1.02 2.87 -4.33; N -0.32 -1.59 5.33; N -1.29 1.15 5.32; N 1.60 0.60 5.33; Si 0.85 -2.62 -5.02; Ni -1.09 -3.70 -4.26; Si 2.74 0.67 -5.04; Ni 2.77 2.83 -4.24; Si -4.85 2.84 -2.07; Si -4.85 -1.52 -3.40; Ti -6.02 -0.54 1.61; N 2.53 -2.13 5.33; N -3.18 -1.03 5.33; Ti 5.43 -2.67 1.74; N 0.65 3.37 5.32; Ni 4.68 -0.40 -4.29; Ti -0.94 -4.87 4.06; Ti 3.79 -3.22 4.05; Si -2.95 -2.64 -5.07; Ti -4.76 -1.58 4.06; Si 0.86 3.96 -5.03; Si 0.84 -0.42 -6.59; Ni 6.47 -1.51 -1.00; Ti 0.32 1.70 6.56; Ti 1.27 -1.03 6.62; Ti -1.61 -0.51 6.61; N -2.21 -3.76 5.33; N 0.64 -4.33 5.33; N 4.45 0.08 5.34; N -4.15 1.71 5.32; Si -4.83 0.64 -5.05; Ti 5.72 -1.02 4.07; Ti -5.72 1.16 4.03; Ni -4.80 2.84 -4.38; Ni -6.78 1.84 -1.41; Si -2.93 -0.46 -6.59; Si -1.01 2.85 -6.61; Ti -0.64 -3.23 6.62; Ti -2.56 2.26 6.55; Si 4.72 -2.63 -5.06; Ti 3.18 1.17 6.64; Ni -1.05 0.65 -7.42; Si 6.55 -1.61 -3.36; Si -1.04 -3.75 -6.59; Si 2.79 2.83 -6.58; N -0.03 0.05 7.80; N -7.28 0.59 2.81; Ni 0.87 -2.64 -7.34; N 7.01 -2.13 2.88; Si -6.75 1.78 -3.63; Ni 2.76 0.64 -7.39; Ti 4.10 -1.56 6.61; Ti 2.21 -3.78 6.61; Ti -3.50 -2.67 6.64; Ti -4.45 0.06 6.64; N 5.38 -2.67 5.32; N -6.02 -0.49 5.33; Si 4.70 -0.43 -6.61; N -0.96 2.82 7.71; N 0.94 -2.68 7.85; N 1.89 2.24 7.84; N -1.91 -2.12 7.88; N -2.89 0.64 7.84; Si -1.00 -1.55 -8.19; N 2.85 -0.49 7.88; Ni -2.91 -2.66 -7.43; Si 0.86 1.74 -8.19; Ni 0.92 3.94 -7.39; Si -4.80 2.86 -6.66; Si 2.78 -1.56 -8.17; Ni -4.82 0.65 -7.40; Si -2.92 1.77 -8.20; Ti -1.28 1.21 8.85; Ti 1.56 0.55 8.99; Ni 4.72 -2.61 -7.42; Ti -0.29 -1.56 9.10; N 3.79 -3.20 7.80; N -0.93 -4.89 7.80; N -4.77 -1.58 7.92; Ti 0.59 3.34 8.85; Si -4.83 -1.56 -8.12; Ti -3.18 -0.98 9.08; Ti 2.53 -2.16 9.10; N 5.73 -1.02 7.84; Ti 6.98 -2.11 6.56; N -5.73 1.17 7.88; Si -1.01 0.64 -9.75; Ti -7.27 0.62 6.61; Ti -2.16 -3.76 8.99; Ti -4.18 1.77 8.99; Ti 0.60 -4.31 9.10; Si 0.91 -2.66 -9.69; Ti 3.44 2.79 9.08; Ti 4.48 0.04 9.08; Si 2.79 0.62 -9.73; Si -2.87 -2.68 -9.75; Si 0.92 3.92 -9.74; Si 6.63 -1.56 -8.21; Ni -0.95 -1.57 -10.52; Ti 5.42 -2.70 8.85; Ni 0.88 1.72 -10.55; Si -6.72 1.76 -8.17; Si -4.80 0.66 -9.73; Ni 2.79 -1.59 -10.51; Ni -2.89 1.77 -10.55; Si 4.74 -2.65 -9.76; Si -0.96 0.46 11.12; Si 0.93 -0.46 -11.36; Si 0.94 -2.68 11.15; Si 2.97 0.73 11.10; Ni -4.80 -1.57 -10.40; Si -2.90 -0.47 -11.21; Si -3.02 -2.63 11.10; Ni 1.00 -0.49 11.78; Si -0.98 2.83 -11.47; Si 1.08 3.99 11.12; Si 2.83 2.83 -11.21; Ni -0.96 2.82 11.58; Si -0.98 -3.76 -11.36; Si -4.73 0.45 11.10; Si 4.72 -0.46 -11.21; Si 4.62 -2.60 11.12; Ni -2.86 -0.52 12.04; Ni -0.98 -3.72 11.78; Ni -6.71 1.77 -10.51; Ni 6.67 -1.59 -10.56; Si -4.80 2.82 -11.36; Si 0.93 1.71 12.53; Ni 2.88 2.84 12.04; Si -0.94 -1.58 12.62; Ni 4.72 -0.46 12.04; Si -2.86 1.73 12.53; Ni -4.81 2.77 11.78; Si 2.84 -1.60 12.62; Si -4.77 -1.58 -12.74; Si 6.67 -1.59 12.53; Si -6.68 1.74 12.62"}, "run_times": ["relaxations with the learned potential PET-MAD, which propose the guest's sites, 3 runs (96 to 189 atoms): 50 to 320 s each on 16 vCPUs (AMD EPYC).", "r²SCAN relaxation, 9 runs (96 to 189 atoms): 63 to 578 s each on 8 vCPUs (AMD EPYC).", "r²SCAN single point, with a search for lower electronic states, in the DFT code, 2 runs (96 atoms): 375 to 442 s each on 8 vCPUs (AMD EPYC).", "PBEsol stresses of the perfect crystal, for its lattice, in the DFT code (3 atoms): 6 s on 16 vCPUs (AMD EPYC).", "PBEsol single point, with a search for lower electronic states, in the DFT code, 2 runs (96 atoms): 231 to 415 s each on 8 vCPUs (AMD EPYC, Intel Xeon).", "RPBE stresses of the perfect crystal, for its lattice, in the DFT code (3 atoms): 6 s on 16 vCPUs (AMD EPYC).", "RPBE single point, with a search for lower electronic states, in the DFT code, 2 runs (96 atoms): 228 to 277 s each on 8 vCPUs (AMD EPYC).", "r²SCAN single point, with a search for lower electronic states, in the DFT code, 6 runs (189 atoms): 1,089 to 2,225 s each on 16 vCPUs (AMD EPYC, AMD EPYC 9755, Intel Xeon, Intel Xeon 6975P-C).", "PBEsol single point, with a search for lower electronic states, in the DFT code (189 atoms): 535 s on 16 vCPUs (AMD EPYC).", "PBEsol single point, with a search for lower electronic states, in the DFT code, 2 runs (189 atoms): 32 to 86 s each on one H200.", "RPBE single point, with a search for lower electronic states, in the DFT code (189 atoms): 608 s on 16 vCPUs (AMD EPYC).", "RPBE single point, with a search for lower electronic states, in the DFT code, 2 runs (189 atoms): 36 to 84 s each on one H200.", "r²SCAN relaxation (189 atoms): 30 s on one H200.", "r²SCAN relaxation, 5 runs (189 atoms): 710 to 2,552 s each on 16 vCPUs (AMD EPYC, Intel Xeon).", "r²SCAN single point, with a search for lower electronic states, in the DFT code (189 atoms): 219 s on one H200.", "r²SCAN single point, with a search for lower electronic states, in the DFT code, 2 runs (189 atoms): 2,832 to 6,751 s each on 32 vCPUs (Intel Xeon).", "PBEsol single point, with a search for lower electronic states, in the DFT code, 2 runs (189 atoms): 2,083 to 2,142 s each on 32 vCPUs (Intel Xeon).", "RPBE single point, with a search for lower electronic states, in the DFT code, 2 runs (189 atoms): 1,945 to 2,669 s each on 32 vCPUs (AMD EPYC, Intel Xeon)."]}